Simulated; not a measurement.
{"formula": "CrTeCl", "space_group": "P3m1", "property": "refractive index and optical absorption", "method": {"name": "r²SCAN+rVV10 by independent particles, moved to HSE06's gap, without excitons, local fields, phonons or spin–orbit coupling", "program": "dft", "known_error": "We have no test on magnets, and in our tests on 54 other crystals with direct gaps over 1.2 eV, it missed the refractive index measured below the gap by 3% on average."}, "notes": ["In a magnet one shift for all transitions is crude, and those within an ion's own shell, which colour many such crystals, are missing. Local fields would lower the index and the absorption most for light polarised perpendicular to its layers. In our tests on four layered semiconductors, that index less the one within the layers was 0.2 to 0.6 too high, so a large birefringence may be half the real one, and a small one many times too small or of the wrong sign. If p, d or f levels of Te form a band edge, spin–orbit coupling mixes them, which can brighten a weak or forbidden transition, though not one that parity forbids.", "The onsets share the error of HSE06's gap. In our tests on 44 magnetic insulators of 3d metals, HSE06 missed the measured gap, mostly an edge of absorption, by 0.7 eV on average, and was usually too wide.", "The remaining notes are on the crystal's structure and ground state.", "Without a U, the gap in r²SCAN+rVV10 of a compound with moments on an open d shell can be several times too narrow.", "With spin–orbit coupling a gap in r²SCAN+rVV10 is usually too narrow, so it needn't be nearer the real one than the gap without.", "r²SCAN+rVV10 can choose the wrong magnetic order, or give one to a crystal that really has none."], "caution": "Some of these results are doubtful; see the notes after them.", "values": {"refractive_index_at_long_wavelengths": 2.83, "electronic_permittivity": 8.01, "refractive_index_at_589_nm": 3.56, "refractive_index_at_589_nm_by_polarisation": {"across c": 3.77, "along c": 3.11}, "birefringence_at_long_wavelengths": 0.371, "birefringence_at_589_nm": 0.66, "abbe_number": null, "onset_of_direct_absorption_at_1_per_μm_eV": 2.2, "onset_above_band_gap_eV": 1.23, "onset_of_direct_absorption_at_10_per_μm_eV": 2.32, "direct_absorption_at_589_nm_per_μm": 0.028, "efficiency_of_an_ideal_solar_cell_0.5_μm_thick_by_direct_absorption_percent": 6.5}, "structure": {"cell": {"a": 3.694, "c": 12.424}, "sites": [["Cr", "1a", 0, 0, 0], ["Cr", "1b", "1/3", "2/3", 0.458], ["Te", "1a", 0, 0, 0.5865], ["Te", "1c", "2/3", "1/3", 0.8713], ["Cl", "1b", "1/3", "2/3", 0.1092], ["Cl", "1c", "2/3", "1/3", 0.3486]], "relaxed_in": "r²SCAN+rVV10", "starting_structure": "a calculated one from the Alexandria database"}, "ground_state": {"method": "r²SCAN+rVV10", "program": "dft", "energy_above_hull_meV_per_atom": 14, "magnetic_order": "antiferromagnetic"}, "notes_on_the_results": {"notes": ["Every transition is moved up by 0.37 eV, which makes the least direct gap 2.06 eV, as in HSE06. The band gap in HSE06 is 0.97 eV, and without phonons nothing is absorbed between the two.", "The transition across r²SCAN+rVV10's least direct gap is forbidden or nearly so: its Kane energy 2|p|²/m is under 0.01 eV. The first transition at that point whose mean Kane energy is 1 eV or more lies 0.59 eV higher.", "The polarisations' onsets lie close together: their spread, from where one reaches 1 per μm to where all do, is 0.05 eV.", "Up to 9 eV, the mean ε₂, smoothed by 0.1 eV, has peaks of 13 at 3.4 eV, 8.9 at 4.3 eV and 4.4 at 6.7 eV.", "Light of 589 nm lies above the direct gap, so the index there is the real part of a complex one, which we haven't tested and which can change fast with the wavelength. The mean index rises by 0.5239 from 656 to 486 nm, for an Abbe number of 4.9, which doesn't count, since the crystal absorbs at or near those wavelengths.", "Sunlight (AM1.5G) offers 49.7 mA/cm² above the band gap of 0.97 eV, of which a film 500 nm thick on a mirror, with no reflection at its front, absorbs 10.9 by direct transitions. With only the radiative loss of a perfect absorber with that gap, a film's efficiency would be 6.5%. With so indirect a gap a real film also absorbs with a phonon's help, as silicon does, and could be far more efficient.", "Spin–orbit coupling, which is left out, narrows the band gap by an estimated 0.24 eV, and may move the onsets by as much. The absorption at 589 nm could then be much stronger.", "The remaining notes are on the crystal's structure and ground state.", "The crystal's relaxation began in space group Cm with 6 atoms in the primitive cell, and ended within 0.03 Å of the higher symmetry of space group P3m1."]}, "run_times": {"this_property": ["HSE06 single point with band energies, 2 runs (12 atoms, 36 k-points, bands at 7 k-points, spin-polarised): 2.3 to 3.2 min each on 16 vCPUs (Intel Xeon).", "PBEsol+U single point, 6 runs (12 atoms, 16 k-points, spin-polarised): 7 to 9 s each on 4 vCPUs, summing to 48 s.", "PBEsol+U search for the lowest filling of the orbitals (12 atoms, 16 k-points, spin-polarised, light settings): 36 s on 4 vCPUs (AMD EPYC).", "r²SCAN+rVV10 single point with independent-particle optics (12 atoms, 120 k-points, 60-point k-mesh for the optics, 148 bands, k·p interpolation between the k-points, spin-polarised): 65 s on 16 vCPUs (Intel Xeon).", "r²SCAN+rVV10 single point with independent-particle optics (12 atoms, 120 k-points, 1 k-point for the optics, 42 empty bands, spin-polarised): 52 s on 16 vCPUs (Intel Xeon).", "Together these used 2.1 vCPU-hours."]}}